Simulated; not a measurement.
{"formula": "Ag2TeS3", "space_group": "Cmc2_1", "property": "electric field gradients and quadrupole couplings", "method": {"name": "r²SCAN+rVV10", "program": "dft", "known_error": "In our tests on 74 crystals, 83 quadrupole couplings of various elements lay typically 10% from the measured ones, and within 25% four times in five, though small ones can be far off."}, "notes": ["The gradients are for atoms at rest. Vzz is the tensor's principal value of largest size. A coupling is the size of eQVzz/h, for the isotope's tabulated quadrupole moment Q (Stone, IAEA, INDC(NDS)-0833, 2021). A site's number counts its element's sites in the structure's order.", "Spin–orbit coupling is left out, which can move the gradients at and beside Te. In our tests it moved some heavy elements' by next to nothing, and Bi's in Bi₂Se₃ by over half.", "The remaining notes are on the crystal's structure and ground state.", "r²SCAN+rVV10 puts Cu's and Ag's filled d levels too high, so such a compound's gap is typically 0.6 to 1.1 eV too narrow, and can close."], "caution": "The crystal's structure or ground state is in some doubt; see the notes after the results.", "values": {"sites": {"Ag": {"Vzz_1e21_V_per_m2": 7.1, "asymmetry": 0.42}, "Te": {"Vzz_1e21_V_per_m2": -37.9, "asymmetry": 0.09}, "S1": {"Vzz_1e21_V_per_m2": 18.3, "asymmetry": 0.04, "Vzz_axis": "towards a neighbouring Te", "isotope": "33S", "quadrupole_coupling_size_MHz": 30.7, "highest_NQR_line_MHz": 15.4}, "S2": {"Vzz_1e21_V_per_m2": 15.8, "asymmetry": 0.16, "Vzz_axis": "towards a neighbouring Te", "isotope": "33S", "quadrupole_coupling_size_MHz": 26.5, "highest_NQR_line_MHz": 13.3}}}, "structure": {"cell": {"a": 11.06, "b": 8.575, "c": 6.36}, "sites": [["Ag", "8b", 0.1581, 0.1452, 0], ["Te", "4a", 0, 0.2896, 0.4658], ["S", "4a", 0, 0.3168, 0.838], ["S", "8b", 0.1772, 0.1384, 0.4011]], "relaxed_in": "r²SCAN+rVV10", "starting_structure": "a calculated one from the Alexandria database"}, "ground_state": {"method": "r²SCAN+rVV10", "program": "dft", "energy_above_hull_meV_per_atom": 56, "magnetic_order": "none"}, "notes_on_the_results": {"notes": ["By Löwdin's projections, S1's p orbital along the axis of Vzz holds 1.23 electrons, and the two across it 1.76 each on average; S2's p orbital along the axis of Vzz holds 1.24 electrons, and the two across it 1.74 each on average. These counts move charge from anions to cations, so they compare only between sites with like neighbours, and to about 0.03 electron. In our tests such counts followed large changes of a gradient, but not always those of about 10%.", "The remaining notes are on the crystal's structure and ground state.", "The crystal lies 56 meV per atom above another structure of this formula, a measured one (COD 1509712) in space group Cc."]}, "run_times": {"this_property": ["r²SCAN+rVV10 single point with electric field gradients (12 atoms, 144 k-points): 33 s on 4 vCPUs (AMD EPYC).", "r²SCAN+rVV10 single point (12 atoms, 144 k-points): 38 s on 4 vCPUs (AMD EPYC).", "Together these used 4.7 vCPU-minutes."]}}